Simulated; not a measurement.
{"formula": "Ti2O2(PO4)", "space_group": "C2/m", "property": "refractive index and optical absorption", "method": {"name": "r²SCAN+U by independent particles, moved to HSE06's gap, without excitons, local fields, phonons or spin–orbit coupling", "program": "dft", "known_error": "We have no test on magnets, and in our tests on 54 other crystals with direct gaps over 1.2 eV, it missed the refractive index measured below the gap by 3% on average."}, "notes": ["In a magnet one shift for all transitions is crude, and those within an ion's own shell, which colour many such crystals, are missing.", "HSE06 can hold up moments and open a false gap in a compound that is really a metal, as many with one d electron or a mixed valence are.", "The onsets share the error of HSE06's gap. In our tests on seven magnetic oxides of Ti or V, HSE06's gap was 0.9 to 2.2 eV wider than the measured one.", "Coordinates of k are in the reciprocal axes of the conventional cell.", "The remaining notes are on the crystal's structure and ground state.", "r²SCAN+U can choose the wrong magnetic order, or give one to a crystal that really has none.", "A U can give moments to a compound with one d electron that really has none, as it does the metal SrVO₃, and VO₂, whose ions really pair.", "With a U, an order of the d orbitals can distort a crystal far more than it really does."], "caution": "The crystal's structure or ground state is in some doubt; see the notes after the results.", "structure": {"cell": {"a": 13.287, "b": 9.515, "c": 5.878, "beta": 111.33}, "sites": [["Ti", "4i", 0.1531, 0, 0.3485], ["Ti", "4i", 0.3249, 0, 0.9905], ["P", "4g", 0, 0.2478, 0], ["O", "4i", 0.2356, 0, 0.6822], ["O", "4i", 0.2525, 0, 0.1867], ["O", "8j", 0.0558, 0.1576, 0.2256], ["O", "8j", 0.0832, 0.3419, 0.9472]], "relaxed_in": "r²SCAN+U (U = 1.4 eV on Ti)", "starting_structure": "a calculated one from the Alexandria database"}, "values": {"refractive_index_at_long_wavelengths": 1.72, "electronic_permittivity": 2.95, "refractive_index_at_589_nm": 2.22, "refractive_index_at_589_nm_by_polarisation": {"along b": 1.6, "nearly perpendicular to the bc plane": 1.82, "at 9° from c": 2.98}, "birefringence_at_long_wavelengths": 0.336, "birefringence_at_589_nm": 1.384, "abbe_number": null, "onset_of_direct_absorption_at_1_per_μm_eV": 2.15, "onset_above_band_gap_eV": 0.22, "onset_of_direct_absorption_at_10_per_μm_eV": 2.18, "direct_absorption_at_589_nm_per_μm": 0, "efficiency_of_an_ideal_solar_cell_0.5_μm_thick_by_direct_absorption_percent": 16.8}, "ground_state": {"method": "r²SCAN+U", "program": "dft", "energy_above_hull_meV_per_atom": 168, "magnetic_order": "antiferromagnetic", "kind_of_order_is_decided_in_this_method": false}, "notes_on_the_results": {"notes": ["Every transition is moved up by 0.86 eV, which makes the least direct gap 2.15 eV, as in HSE06. The band gap in HSE06 is 1.93 eV, and without phonons nothing is absorbed between the two.", "The transition across r²SCAN+U's least direct gap, at the zone-boundary point k = (0, 0, 0.5), is weak: its Kane energy 2|p|²/m is 0.35 eV, as a mean over polarisations. No transition at that point up to 3.0 eV higher has a mean Kane energy of 1 eV. But absorption is strong just above that gap, so the transition across the least direct gap doesn't describe the edge.", "Some polarisation reaches 1 per μm at 2.15 eV, and at 2.51 eV all of them do, a spread of 0.36 eV. The first polarisation lies at 12° from c and the last along b, 90° apart.", "Up to 9 eV, the mean ε₂, smoothed by 0.1 eV, has peaks of 2.4 at 2.3 eV, 0.99 at 3.4 eV, 0.22 at 4.2 eV and 2.6 at 7.1 eV.", "The mean index doesn't rise from 656 nm to 486, where it is 1.91 and 1.49, so it has no Abbe number.", "Sunlight (AM1.5G) offers 16.2 mA/cm² above the band gap of 1.93 eV, of which a film 500 nm thick on a mirror, with no reflection at its front, absorbs 11.2 by direct transitions. With only the radiative loss of a perfect absorber with that gap, a film's efficiency would be 16.8%.", "The remaining notes are on the crystal's structure and ground state.", "The crystal's relaxation began in space group Ibam with 18 atoms in the primitive cell, and didn't keep that symmetry.", "The magnetic order is undecided, since the lowest states are too close to rank with confidence.", "The gap depends on the order: in r²SCAN+U and on the same k-points, another state, with a net moment of 1.0 μB per formula unit, has a gap that is 0.14 eV narrower."]}, "run_times": {"this_property": ["HSE06 single point with band energies (18 atoms, 30 k-points, bands at 7 k-points, spin-polarised): 61 s on 16 vCPUs (AMD EPYC).", "r²SCAN+U single point with independent-particle optics (18 atoms, 120 k-points, 60-point k-mesh for the optics, 153 bands, k·p interpolation between the k-points, spin-polarised): 1.8 min on 16 vCPUs (AMD EPYC).", "r²SCAN+U single point with independent-particle optics (18 atoms, 120 k-points, 1 k-point for the optics, 46 empty bands, spin-polarised): 56 s on 16 vCPUs (AMD EPYC).", "Together these used 59 vCPU-minutes."]}}